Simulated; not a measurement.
{"formula": "TiTaPt2", "space_group": "P4/mmm", "property": "optical response and colour of a metal", "method": {"name": "r²SCAN", "program": "dft", "known_error": "In our tests on 21 metals, its reflectance near 633 nm missed the measured one by 4 percentage points in the median, but by 19 to 28 in copper, TiN and AuAl₂, and in an earlier test by 38 in VN."}, "notes": ["The spectrum is that of independent particles, without local fields or spin–orbit coupling. The free electrons' damping isn't calculated, but taken as 0.1 eV. The transitions between bands are smeared by 0.1 eV, and their lifetimes, which would smooth peaks and dips, are left out.", "A reflectance is a flat surface's at normal incidence, and the colour is that of its mirror reflection in daylight. They and ε are means over polarisations. The film is free-standing and has that mean ε, and the sunlight is AM1.5G. The sphere is far smaller than the wavelength, and a value for a range is a mean over photon energy.", "These are the figures of the magnetic order that is given, and can change much with that order. The plasma energy and colour can be far off if the moments are false.", "The lowest plasmon is taken as the first energy at which ε₁ rises through zero with an ε₂ under 2, or under 5 if that zero is sharp. The strongest peak of energy loss can lie far higher. Over 8 eV ε₁ often grazes zero, so the plasmon can be many eV wide, and another zero could have counted. Its energy hasn't been tested against measurement.", "The remaining notes are on the crystal's structure and ground state.", "r²SCAN can give a metal moments that are too large, or that the real one lacks, and can choose the wrong order."], "caution": "The crystal's structure or ground state is in some doubt; see the notes after the results.", "values": {"unscreened_plasma_energy_of_free_electrons_eV": 6.09, "least_unscreened_plasma_energy_over_polarisations_eV": 6.03, "polarisation_of_plasmon_and_onset": "none, as they are those of the mean ε", "lowest_plasmon_eV": 13.49, "interband_onset_eV": null, "reflectance_percent": {"450 nm": 52, "550 nm": 58, "633 nm": 61, "650 nm": 62}, "permittivity_at_633_nm": {"ε1": -6.9, "ε2": 28}, "interband_ε2": {"0.5 eV": 16, "0.75 eV": 16, "1 eV": 24, "1.25 eV": 32, "1.5 eV": 36, "2 eV": 27, "3 eV": 14, "5 eV": 12}, "plasmonic_quality_−ε1/ε2_at_633_nm": 0.24, "colour_CIELAB": {"L*": 81, "a*": 0, "b*": 6, "C*": 6}, "sunlight_absorbed_by_an_opaque_piece_percent": 39, "daylight_through_a_10_nm_film_percent": 19, "width_of_hyperbolic_range_eV": 0.0, "absorption_of_a_small_sphere_in_water_um2_per_um3": {"400 to 700 nm": 14, "700 to 1350 nm": 4.6}, "mean_interband_ε2_from_800_to_2500_nm": 25}, "structure": {"cell": {"a": 2.807, "c": 8}, "sites": [["Ti", "1a", 0, 0, 0], ["Ta", "1b", 0, 0, 0.5], ["Pt", "2h", 0.5, 0.5, 0.2457]], "relaxed_in": "r²SCAN", "starting_structure": "a calculated one from the Alexandria database"}, "ground_state": {"method": "r²SCAN", "program": "dft", "energy_above_hull_meV_per_atom": 12, "magnetic_order": "ferromagnetic", "kind_of_order_is_decided_in_this_method": false}, "notes_on_the_results": {"notes": ["The free electrons' plasma energy is 6.09 eV (6.0 across c and 6.2 along c). The mean ε₁ first rises through zero at 0.99 eV, but with an ε₂ of 27 that is too damped to count as a plasmon. The lowest zero that is sharp, or has little loss, is the plasmon at 13.49 eV.", "Up to 8 eV, the mean ε₂ of the transitions between bands has a local peak of 38 at 1.6 eV. It is already over 1 at 0.3 eV, the lowest energy that is looked at, so no onset is given. A clear window, in which it stays under 1 just above the plasmon, is looked for only where the plasmon lies under 5 eV.", "At 633 nm, by axis, ε is −10 + 36i across c and −0.16 + 14i along c. Depending on the polarisation, it reflects 68% across c and 48% along c, a contrast of 20 points.", "The absorption of a small sphere of it in water has no strong, clear peak between 0.5 and 5 eV, but rises to 45 μm² per μm³ by 5 eV. The sphere's plasmon needs ε₁ near −3.5 and a small ε₂.", "From 3.28 eV to 5.25 eV, ε₁ is negative for one polarisation and positive for another, and that is the widest of several such stretches. But to count as hyperbolic it has to be larger in size than ε₂ in both, and no such range is 0.05 eV wide. Within that stretch it comes nearest at 4.92 eV, where ε is −3.7 + 10i across c and 5.6 + 15i along c.", "The remaining notes are on the crystal's structure and ground state.", "The magnetic order is undecided, since the lowest states are too close to rank with confidence."]}, "run_times": {"this_property": ["r²SCAN single point with independent-particle optics (4 atoms, 3,456 k-points, 72 bands, k·p interpolation between the k-points, spin-polarised): 2.5 min on 4 vCPUs (AMD EPYC)."]}}